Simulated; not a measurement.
{"formula": "Zn2CrN3", "space_group": "Cmc2_1", "property": "phonon spectrum", "method": {"name": "harmonic phonons by finite displacements in r²SCAN", "program": "The DFT code for the forces and phonopy 4.13 for the interpolation, with our own scripts for the force constants and sums", "known_error": "In our tests on crystals that r²SCAN makes magnetic metals, the highest optical frequency at Γ, without any longitudinal shift, was typically 4% from the measured one and at worst 19% (12 crystals), but it gave a stable ferromagnet (hcp Co) a large imaginary mode in two programs."}, "notes": ["The force constants are from frozen waves at 6 distinct wavevectors, on a superlattice that is at least 10 Å across.", "The electrons are smeared by 0.15 eV, which weakens any anomaly that comes from the Fermi surface.", "The sums over the modes are given whether or not the crystal survives to each temperature, and leave out anharmonicity, thermal expansion, the electrons' part and the spins' part.", "The k-points can move a metal's low modes far: in our tests a denser mesh raised one by half in one metal, and made a large imaginary one real in another.", "The spectrum is that of this magnetic state, and weak moments that the real metal lacks could hide an instability.", "An instability that the Fermi surface causes between the calculated wavevectors could be missed, as could a weak one to a uniform strain.", "The Debye temperature is that of a Debye spectrum with the same mean frequency, and can lie far from the usual one, which rests on the sound waves.", "The dispersion's lines are in the reciprocal axes of the conventional cell, and run from Γ up to the wave that doubles the primitive cell. A point with * is interpolated, which is least sure for the lowest branches, and can make a real mode imaginary.", "Wavevectors q are in the reciprocal axes of the conventional cell.", "The remaining notes are on the crystal's structure and ground state.", "r²SCAN can give a metal moments that are too large, or that the real one lacks, and can choose the wrong order."], "caution": "Some of these results are doubtful; see the notes after them.", "structure": {"cell": {"a": 9.479, "b": 5.532, "c": 5.164}, "sites": [["Zn", "8b", 0.1638, 0.1659, 0], ["Cr", "4a", 0, 0.3333, 0.4866], ["N", "4a", 0, 0.3598, 0.8442], ["N", "8b", 0.1535, 0.183, 0.3928]], "relaxed_in": "r²SCAN", "starting_structure": "a calculated one from the Materials Project"}, "values": {"has_imaginary_modes": false, "highest_frequency_cm-1": 854, "optical_frequencies_at_gamma_cm-1": [106, 111, 148, 149, 166, 171, 176, 180, 187, 200, 238, 254, 281, 286, 304, 415, 424, 458, 463, 472, 476, 477, 479, 485, 496, 557, 566, 600, 644, 699, 725, 739, 806], "frequencies_at_zone_boundary_cm-1": {"q = (0, 0, 1/2)": [86, 86, 86, 86, 120, 120, 144, 144, 180, 180, 185, 185, 220, 220, 274, 274, 292, 292, 415, 415, 447, 447, 483, 483, 491, 491, 510, 510, 572, 572, 609, 609, 736, 736, 755, 755], "q = (1, 0, 0)": [93, 100, 104, 109, 131, 135, 138, 147, 161, 180, 186, 189, 209, 242, 242, 277, 298, 303, 406, 428, 448, 448, 454, 470, 476, 483, 511, 513, 563, 571, 612, 640, 680, 711, 737, 854], "q = (1/2, 1/2, 0)": [98, 103, 103, 111, 124, 144, 148, 150, 157, 175, 179, 187, 215, 223, 269, 280, 283, 303, 411, 425, 428, 447, 486, 490, 493, 495, 510, 525, 530, 567, 589, 646, 661, 719, 790, 800], "q = (1, 0, 1/2)": [119, 119, 125, 125, 125, 125, 141, 141, 154, 154, 178, 178, 238, 238, 270, 270, 299, 299, 420, 420, 464, 464, 465, 465, 484, 484, 491, 491, 584, 584, 611, 611, 699, 699, 803, 803], "q = (1/2, 1/2, 1/2)": [121, 121, 122, 122, 124, 124, 141, 141, 157, 157, 178, 178, 234, 234, 279, 279, 297, 297, 418, 418, 450, 450, 458, 458, 502, 502, 523, 523, 549, 549, 618, 618, 728, 728, 777, 777]}, "dispersion_cm-1": {"(ζ, 0, 0)": {"ζ = 0": [0, 0, 0, 106, 111, 148, 149, 166, 171, 176, 180, 187, 200, 238, 254, 281, 286, 304, 415, 424, 458, 463, 472, 477, 477, 479, 485, 496, 557, 566, 600, 644, 699, 725, 739, 806], "ζ = 1/2*": [56, 66, 114, 124, 129, 139, 139, 144, 164, 166, 179, 183, 205, 240, 250, 279, 293, 304, 414, 424, 449, 454, 465, 467, 482, 488, 501, 503, 561, 569, 605, 643, 701, 705, 730, 836], "ζ = 1": [93, 100, 104, 109, 131, 135, 138, 147, 161, 180, 186, 189, 209, 242, 242, 277, 298, 303, 406, 428, 448, 448, 454, 470, 476, 483, 511, 513, 563, 571, 612, 640, 680, 711, 737, 854]}, "(0, ζ, 0)": {"ζ = 0": [0, 0, 0, 106, 111, 148, 149, 166, 171, 176, 180, 187, 200, 238, 254, 281, 286, 304, 415, 424, 458, 463, 472, 477, 477, 479, 485, 496, 557, 566, 600, 644, 699, 725, 739, 806], "ζ = 1/2*": [88, 89, 104, 117, 132, 140, 141, 154, 156, 179, 180, 185, 215, 234, 266, 280, 282, 302, 407, 424, 429, 451, 483, 488, 494, 504, 505, 521, 531, 566, 588, 646, 655, 735, 776, 806], "ζ = 1": [93, 100, 104, 109, 131, 135, 138, 147, 161, 180, 186, 189, 209, 242, 242, 277, 298, 303, 406, 428, 448, 448, 454, 470, 476, 483, 511, 513, 563, 571, 612, 640, 680, 711, 737, 854]}, "(0, 0, ζ)": {"ζ = 0": [0, 0, 0, 106, 111, 148, 149, 166, 171, 176, 180, 187, 200, 238, 254, 281, 286, 304, 415, 424, 458, 463, 472, 477, 477, 479, 485, 496, 557, 566, 600, 644, 699, 725, 739, 806], "ζ = 1/4*": [50, 52, 100, 104, 109, 132, 136, 157, 168, 178, 179, 189, 203, 240, 262, 280, 289, 298, 413, 428, 431, 467, 476, 487, 487, 487, 498, 501, 556, 565, 605, 632, 719, 729, 739, 790], "ζ = 1/2": [86, 86, 86, 86, 120, 120, 144, 144, 180, 180, 185, 185, 220, 220, 274, 274, 292, 292, 415, 415, 447, 447, 483, 483, 491, 491, 510, 510, 572, 572, 609, 609, 736, 736, 755, 755]}}, "density_of_states": {"bin_width_cm-1": 50, "percent_of_modes": [0, 4, 17, 12, 6, 9, 2, 0, 9, 13, 7, 5, 5, 2, 5, 3, 2, 0]}, "mean_frequency_cm-1": 368, "mean_frequency_by_element_cm-1": {"Zn": 170, "Cr": 341, "N": 510}, "debye_temperature_of_the_mean_frequency_K": 707, "widest_gap_cm-1": 102, "branch_groups": [{"branches": 18, "range_cm-1": [0, 304], "kinetic_energy_percent": {"Zn": 64, "Cr": 25, "N": 12}}, {"branches": 18, "range_cm-1": [406, 854], "kinetic_energy_percent": {"N": 88}}], "zero_point_energy_meV_per_atom": 68.5, "vibrational_free_energy_meV_per_atom": {"50 K": 68, "100 K": 67, "200 K": 58, "298 K": 42, "600 K": -44, "1000 K": -212}, "vibrational_entropy_J_per_K_mol_atoms": {"50 K": 1.1, "100 K": 4.7, "200 K": 12.5, "298 K": 19.2, "600 K": 34.0, "1000 K": 46.1}, "isochoric_heat_capacity_J_per_K_mol_atoms": {"50 K": 2.9, "100 K": 7.9, "200 K": 14.8, "298 K": 18.7, "600 K": 23.0, "1000 K": 24.2}, "isochoric_specific_heat_at_298_K_J_per_g_K": 0.5, "mean_on_site_force_constant_N_per_m": {"Zn": 137, "Cr": 481, "N": 235}, "rms_displacement_along_one_axis_at_298_K_Å": {"Zn": 0.08, "Cr": 0.061, "N": 0.074}, "rms_displacement_along_one_axis_at_0_K_Å": {"Zn": 0.042, "Cr": 0.036, "N": 0.054}, "rms_displacement_by_axis_at_298_K_Å": {"Zn": {"a": 0.079, "b": 0.079, "c": 0.081}, "Cr": {"a": 0.059, "b": 0.061, "c": 0.062}, "N": {"a": 0.074, "b": 0.074, "c": 0.076}}}, "ground_state": {"method": "r²SCAN", "program": "dft", "energy_above_hull_meV_per_atom": 42, "magnetic_order": "ferromagnetic"}, "notes_on_the_results": {"notes": ["The zone's boundary is listed only where a wave doubles the cell. The softest mode there has 71% of its kinetic energy on Zn, 15% on Cr and 14% on N, and moves the atoms mostly along b. Zn moves furthest.", "It's calculated as a metal, without LO–TO splitting, so if the real crystal has a gap, the top of each band of modes may be too low.", "The forces are those of its calculated ferromagnetic order at 0 K.", "The remaining notes are on the crystal's structure and ground state.", "The ground state's bands, in r²SCAN, touch or overlap only slightly, and that functional can close a real gap."]}, "run_times": {"this_property": ["r²SCAN single point, 90 runs (spin-polarised): from 22 s (12 atoms, 512 k-points) to 2.5 min (24 atoms, 256 k-points) on 16 vCPUs, summing to 1.8 h.", "phonopy, phonon spectrum and thermal properties from given force constants (12 atoms): 2 s on 4 vCPUs (AMD EPYC).", "phonopy, phonon density of states from given force constants (12 atoms): 1 s on 4 vCPUs (AMD EPYC).", "phonopy, phonon dispersion from given force constants (12 atoms): 2 s on 4 vCPUs (AMD EPYC).", "Together these used 28 vCPU-hours."]}}